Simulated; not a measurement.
{"formula": "TiS3", "space_group": "P2_1/m", "property": "point defect", "of": {"defect": "As on S's site", "site": ["S", "2e", 0.0293, 0.25, 0.822]}, "method": {"name": "DD-RSH-CAM supercell at one k-point, with the atoms held where r²SCAN+rVV10 left them after a search in PBEsol, and corrected for its size", "program": "Our DFT code for the hybrid's energies, with VASP 6.6.1 for the search and the defect's orbitals, our DFT code for the band gap and the permittivities, our DFT code for the step to the valence-band top, and pydefect 0.10.1 for the correction", "known_error": "Four deep acceptors' levels were 0.4 to 1.2 eV deeper than measured. Any check of this hybrid's levels against measurement, here or in the notes, used r²SCAN's step from the supercell's highest filled level to the valence-band top. None was repeated with the hybrid's own step, which is used here. That step is calculated in our DFT code. Those checks against measurement, and any on this hybrid's levels in the notes, took its energies from VASP, and weren't repeated with our DFT code's, which are used here."}, "notes": ["Those differ slightly, which adds to the error of any difference between the runs, and can by itself fail a check.", "Only the nearest neighbours are listed, so longer bonds may be left out."], "caution": "Some of these results are doubtful; see the notes after them.", "values": {"host_band_gap_eV": 1.18, "stable_charges": [3, 1, 0, -1], "transition_levels": [{"charges": "+3/+1", "above_valence_band_eV": null, "below_conduction_band_eV": null}, {"charges": "+1/0", "above_valence_band_eV": null, "below_conduction_band_eV": null}, {"charges": "0/-1", "above_valence_band_eV": 0.64, "below_conduction_band_eV": 0.53}]}, "structure": {"cell": {"a": 4.996, "b": 3.403, "c": 8.818, "beta": 97.44}, "sites": [["Ti", "2e", 0.2155, 0.25, 0.3476], ["S", "2e", 0.0293, 0.25, 0.822], ["S", "2e", 0.6227, 0.25, 0.8254], ["S", "2e", 0.7381, 0.25, 0.4498]], "relaxed_in": "r²SCAN+rVV10", "starting_structure": "a measured one from the Crystallography Open Database"}, "ground_state": {"method": "r²SCAN+rVV10", "program": "our DFT code", "energy_above_hull_meV_per_atom": 0, "magnetic_order": "none"}, "notes_on_the_results": {"notes": ["Charges from +3 to −1 were calculated, in a supercell of 48 atoms whose images lie 9.6 Å apart. There, at one mean-value k-point, away from Γ, VASP relaxed 16 defect structures with PBEsol, and then, with r²SCAN+rVV10, the best at each charge that the defect held. A relaxation stops, often at its first step in the second functional, once it is predicted to gain under 4 meV more in the first or 8 meV in the second, and that gain is counted. One that runs out of steps may have up to 50 meV left. The size correction (after Kumagai and Oba) uses a static permittivity of 7 to 21 by axis, from our DFT code's perturbation theory with r²SCAN. That functional gives this crystal a direct gap of only 0.52 eV, so the permittivity is a rough one, from a coarse k-mesh that avoids the points of high symmetry. Of three sites it is on the one that is lowest at a charge of −1, by 0.02 and 0.54 eV in PBEsol. Its other charges were started only there, and on another site its levels may differ.", "VASP then ran DD-RSH-CAM on five of the defect's structures and on the perfect cell, with the atoms held. Those are the states that were stable in r²SCAN or might become so, and the hybrid hasn't tested any other charge. The valence-band top is the perfect cell's highest level, moved by DD-RSH-CAM's own step from its k-point to the true top, and the gap of 1.2 eV is DD-RSH-CAM's by our DFT code. The step from the perfect cell's highest filled level to the valence-band top is 0.29 eV, by two DD-RSH-CAM runs in our DFT code on r²SCAN+rVV10's structures: the perfect supercell at its one k-point, and the crystal's own cell on a k-mesh. Having only one k-point shifts that level, usually downwards through the exact exchange, and counting the step from it cancels that error. DD-RSH-CAM's share of exact exchange falls from 100% at short range to 10% at long range, which is the inverse of the crystal's electronic permittivity, and is half way between at 0.4 Å. Where a band edge is made of d levels whose shell isn't full, DD-RSH-CAM's gap can be far too wide: by 1 to 3 eV in the monoxides from MnO to NiO (Liu et al., 2020, J. Phys.: Condens. Matter 32, 015502). In our tests it is 0.7 eV too wide in TiO₂, whose shell is empty, and in LiCoO₂, whose cobalt has no moment, it is 6.5 eV where HSE06 gives 4.2. Our DFT code then ran each of VASP's DD-RSH-CAM supercells again, with its own PAW files, starting from VASP's spins, and sought no other spin. The hybrid's energies and forces, the potentials for its size corrections and the perfect cell's levels are all our DFT code's. VASP's runs give only the shapes and heights of the defect's orbitals, which decide whether a state counts, and the atoms' shares of the spin.", "As the Fermi level rises through the gap, the defect's charge goes from +3 to +1, then 0, then −1. (0/−1) lies 0.64 eV above the valence-band top and 0.53 eV below the conduction-band bottom.", "At a charge of −1, it has 1 S at 2.20 Å and 2 Ti at 2.59 Å, where S had 1 S at 2.04 Å and 2 Ti at 2.48 Å. At a charge of 0, with one unpaired electron and 67% of the atoms' spin on one Ti and one As, it has 1 S at 2.15 Å and 1 Ti at 2.59 Å, where S had 1 S at 2.04 Å and 2 Ti at 2.48 Å, and lies 0.3 Å off the site. At a charge of +1, it has 1 S at 2.14 Å and 1 Ti at 2.55 Å, where S had 1 S at 2.04 Å and 2 Ti at 2.48 Å, and lies 0.7 Å off the site. At a charge of +3, it has 3 S at 2.15 to 2.43 Å, where S had 1 S at 2.04 Å and 2 Ti at 2.48 Å, and lies 1.1 Å off the site.", "That near the valence-band top, and at so high a charge, (+3/+1) may not lie in the gap at all, given the error of the correction for the cell's size.", "With two or more holes, this defect may have a lower structure than the search found, since the atoms around it can then bond or move in more ways than were tried. So the values that this is likeliest to change aren't given, and the others are for the structures that were found.", "The remaining notes are on the crystal's structure and ground state.", "Learned potentials relaxed some other structures of this formula and put them higher, and DFT didn't calculate them, so one may still be lower.", "In r²SCAN+rVV10, a gap as narrow as this crystal's is often half the real one, or less."]}, "run_times": {"this_property": ["Our DFT code, r²SCAN DFPT permittivity and Born charges with their ground state (8 atoms, 288 k-points, 990-point k-mesh for the density and further k-points of its own for the field's response): 2.0 min on 16 vCPUs (Intel Xeon).", "Our DFT code, RPA@r²SCAN dielectric matrix at one q-point with its ground state (8 atoms, 4 k-points, 1,334 empty bands, 150 eV screening cutoff): 36 s on 16 vCPUs (Intel Xeon).", "Our DFT code, DD-RSH-CAM single point (8 atoms, 120 k-points): 43 s on 16 vCPUs (AMD EPYC).", "Our DFT code, DD-RSH-CAM's screened stand-in single point with band energies (8 atoms, 120 k-points, bands at 2 k-points): 59 s on 16 vCPUs (AMD EPYC).", "Our DFT code, r²SCAN single point, 2 runs (8 atoms): 4 s (72 k-points) and 7 s (288 k-points) on 4 vCPUs.", "Our DFT code, r²SCAN single point with band energies, 4 runs (8 atoms, 150 k-points): from 5 s (bands at 4 k-points) to 11 s (bands at 244 k-points) on 4 vCPUs, summing to 31 s.", "Our DFT code, HSE06 single point with band energies (8 atoms, 120 k-points, bands at 2 k-points): 48 s on 16 vCPUs (AMD EPYC).", "Our DFT code, r²SCAN DFPT permittivity and Born charges with their ground state (8 atoms, 70 k-points): 3.3 min on 4 vCPUs (Intel Xeon 6975P-C).", "Our DFT code, r²SCAN DFPT Γ-point phonons with their ground state (8 atoms, 70 k-points): 9.9 min on 4 vCPUs (Intel Xeon 6975P-C).", "pydefect, finite-size charge corrections, 25 runs: 2 to 4 s each on 4 vCPUs (AMD EPYC), summing to 68 s.", "Our DFT code, DD-RSH-CAM single point of the perfect supercell for the step to the valence-band top (48 atoms, 1 k-point): 38 s on 16 vCPUs (Intel Xeon).", "Our DFT code, DD-RSH-CAM single point with band edges for the step to the valence-band top (8 atoms, 120 k-points): 34 s on 16 vCPUs (Intel Xeon).", "Our DFT code, DD-RSH-CAM single point of a supercell, 6 runs (48 atoms, 1 k-point): from 1.9 min to 4.8 min (spin-polarised) on 4 vCPUs (Intel Xeon), summing to 19 min.", "Its runs, timed or not, include those on the perfect crystal, and the semilocal search for the defect's structures."]}}